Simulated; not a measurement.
{"material": "Pm-3n Nb₃Ge(100) on P6₃/mmc Ta₂GaC(0001)", "family": "joints between two conductors", "design": {"substrate": "Ta2GaC", "film": "Nb3Ge", "fit": 1}, "method": "One abrupt interface between two stoichiometric slabs in vacuum, at 0 K, with the film strained to the substrate. Indices are on the axes of each space group's standard setting. Each crystal was relaxed beforehand in r²SCAN+rVV10 in VASP. The learned potential PET-MAD ranked its faces and endings, and with D3 chose the arrangement, and but for magnetic metals and some other magnets set the film's thinning and inner displacements and each slab's far face, which DFT holds as they are. r²SCAN+rVV10 in our DFT code (PAW, 480 eV, dipole correction) relaxed up to 6 Å on each side of the interface, and the same atoms of each slab alone, for up to three pairs of endings. The values are those of the pair with the highest work of separation less the cost of its two cuts, which is the potential's less what the bare slabs gain in DFT.", "check_against_measurements": {"summary": "The works were compared with published values for 30 pairs. The 6 pairs of solid elements, whose values rest on estimated surface energies, were 0.27 J/m² off (root mean square), but the 24 of a metal on a carbide, nitride or boride, mostly measured as liquid drops and then raised by 28% (the median by which the solid metals' calculated surface energies exceed their liquids' measured surface tensions), were 1.3 J/m² too high on average, and their differences hardly beat predicting none (1.15 against 1.26 J/m²). The work functions of 41 faces, nearly all of elements, were 0.31 eV off, and 0.11 eV too low on average. Works between other compounds, and the distance, are unchecked. About a fifth of the library was added after this comparison: most of its magnets, ordered alloys and semimetals, every crystal of over 24 atoms, and those with Pr, Nd or a noble gas.", "properties": {"work of separation": {"bar": "missed, with an error in a change of 1.18 J/m², against a bar of 0.45 and 1.44 for predicting no change", "least_change_taken_as_resolved": "1.45 J/m²"}, "contact potential": {"bar": "missed, with an error in a change of 0.41 eV, against a bar of 0.30 and 0.82 for predicting no change", "least_change_taken_as_resolved": "0.45 eV"}}}, "warnings": ["Nothing tests how far the two crystals would react in time, or whether this interface could be grown. Other faces, endings or oxygen contents can give very different values."], "substrate": {"formula": "Ta2GaC", "space_group": "P6_3/mmc", "lattice_lengths_A": [3.097, 3.097, 13.534], "face": "(0001)", "cells_in_the_ending": 1, "outer_planes_before_relaxing": "Ta, C at 1.2 Å, Ta at 2.5 Å", "on_the_relaxed_bare_face": "each element's outermost atom lies at a depth of 0.0 Å for Ta, 1.2 Å for C and 4.6 Å for Ga", "bare_work_function_eV": 5.07}, "film": {"formula": "Nb3Ge", "space_group": "Pm-3n", "lattice_lengths_A": [5.134, 5.134, 5.134], "face": "(100)", "cells_in_the_ending": 1, "outer_planes_before_relaxing": "Nb₂Ge, Nb at 1.3 Å, Nb₂Ge at 2.6 Å", "on_the_relaxed_bare_face": "each element's outermost atom lies at a depth of 0.0 Å for Ge and 0.1 Å for Nb", "note": "The lattice lengths are the unstrained crystal's, and the bare levels the strained film's.", "bare_work_function_eV": 4.09}, "fit": "3 cells of Nb₃Ge(100) on 10 of Ta₂GaC(0001), with [010] along [1-100], in 83.0 Å² and 140 atoms; the film is strained by +4.5% and +0.5% in the plane and −1.6% along its normal", "values": {"work_of_separation_J_per_m2": 4.81, "shortest_distance_across_A": 2.74, "contact_potential_eV": -0.98}, "standard_errors": {}, "definitions": {"work_of_separation_J_per_m2": "The energy to part the interface into two relaxed slabs, with the film still strained.", "shortest_distance_across_A": "The shortest distance between an atom of the substrate and one of the film.", "contact_potential_eV": "The film's work function less the substrate's, on the bare faces that join."}, "search": ["the learned potential PET-MAD, with D3's dispersion, relaxed 32 placings of 4 pairs of endings, and has a work of separation of 5.14 J/m² for this one", "Ta₂GaC ends, before relaxing and in one cell of its face, in Ta, C at 1.2 Å, Ta at 2.5 Å", "Nb₃Ge ends, before relaxing and in one cell of its face, in Nb₂Ge, Nb at 1.3 Å, Nb₂Ge at 2.6 Å"], "other_endings": ["in the same DFT with Ta₂GaC ending in Ga, Ta at 2.1 Å and Nb₃Ge ending in Nb, Nb₂Ge at 1.3 Å, Nb at 2.6 Å, which ranks 0.55 J/m² behind: contact potential −0.77 eV and work of separation 4.27 J/m², with a bare work function of 4.47 eV for Ta₂GaC, a bare work function of 3.70 eV for Nb₃Ge and Nb–Ga nearest across (its joined cell's furthest atom, of Ga, moved 2.17 Å; less sure, for a rearranged joined cell)", "in the same DFT with Nb₃Ge ending in Nb, Nb₂Ge at 1.3 Å, Nb at 2.6 Å, which ranks 0.68 J/m² behind: contact potential −1.37 eV and work of separation 4.07 J/m², with a bare work function of 3.70 eV for Nb₃Ge and Nb–Ta nearest across (its joined cell's furthest atom, of Nb, moved 0.41 Å)"], "bonding": "shortest distance across 2.74 Å (Ge–Ta, the film's atom first); contacts within 1.17 times their covalent radii and 0.7 Å of both atoms' shortest: Ge–Ta 9.6 per nm² at 2.74–3.02 Å, Nb–Ta 27.7 per nm² at 2.80–3.39 Å", "structure": {"cell_A": [[0.0, 5.363, 0.0], [-15.483, 0.0, 0.0], [0.0, 0.0, 38.4]], "symbols": "Ga Ta C Ta Ga Ta C Ta Ga Ta C Ta Ga Ta C Ta Ga Ta C Ta Ga Ta C Ta Ga Ta C Ta Ga Ta C Ta Ga Ta C Ta Ga Ta C Ta Ga Ta C Ta Ga Ta C Ta Ga Ta C Ta Ga Ta C Ta Ga Ta C Ta Ga Ta C Ta Ga Ta C Ta Ga Ta C Ta Ga Ta C Ta Ga Ta C Ta Nb Nb Nb Ge Nb Nb Nb Ge Nb Nb Nb Ge Nb Nb Nb Ge Nb Nb Nb Ge Nb Nb Nb Ge Nb Nb Nb Ge Nb Nb Nb Ge Nb Nb Nb Ge Nb Nb Nb Ge Nb Nb Nb Ge Nb Nb Nb Ge Nb Nb Nb Ge Nb Nb Nb Ge Nb Nb Nb Ge", "substrate_atoms": 80, "positions_from_the_learned_potential_A": [[-12.38, 1.79, 6.8], [-10.84, 0.9, 8.92], [-12.38, 0.0, 10.16], [-12.39, 1.79, 11.42], [-10.84, 0.89, 13.57], [-12.39, 1.8, 15.73], [-12.39, 0.0, 16.97], [-10.82, 0.88, 18.16], [-13.93, 4.47, 6.8], [-12.38, 3.58, 8.92], [-13.93, 2.68, 10.16], [-13.93, 4.47, 11.42], [-12.39, 3.58, 13.57], [-13.93, 4.48, 15.74], [-13.92, 2.67, 16.97], [-12.37, 3.58, 18.25], [-9.29, 1.79, 6.8], [-7.74, 0.9, 8.92], [-9.29, 0.0, 10.16], [-9.29, 1.79, 11.42], [-7.74, 0.89, 13.57], [-9.3, 1.79, 15.71], [-9.28, 5.34, 16.96], [-7.74, 0.86, 18.18], [-10.84, 4.47, 6.8], [-9.29, 3.58, 8.92], [-10.84, 2.68, 10.16], [-10.84, 4.47, 11.42], [-9.29, 3.58, 13.57], [-10.84, 4.47, 15.71], [-10.83, 2.7, 16.97], [-9.26, 3.55, 18.24], [-6.19, 1.79, 6.8], [-4.64, 0.9, 8.92], [-6.19, 0.0, 10.16], [-6.19, 1.79, 11.42], [-4.64, 0.89, 13.57], [-6.2, 1.79, 15.69], [-6.21, 0.0, 16.93], [-4.66, 0.89, 18.16], [-7.74, 4.47, 6.8], [-6.19, 3.58, 8.92], [-7.74, 2.68, 10.16], [-7.74, 4.47, 11.42], [-6.19, 3.58, 13.57], [-7.76, 4.46, 15.7], [-7.74, 2.65, 16.94], [-6.2, 3.56, 18.18], [-3.09, 1.79, 6.8], [-1.55, 0.9, 8.92], [-3.09, 0.0, 10.16], [-3.1, 1.79, 11.42], [-1.55, 0.89, 13.57], [-3.09, 1.8, 15.72], [-3.1, 0.02, 16.96], [-1.58, 0.91, 18.27], [-4.64, 4.47, 6.8], [-3.1, 3.58, 8.92], [-4.64, 2.68, 10.16], [-4.64, 4.47, 11.42], [-3.1, 3.58, 13.57], [-4.65, 4.49, 15.71], [-4.64, 2.69, 16.93], [-3.12, 3.6, 18.21], [-15.48, 1.79, 6.8], [-13.93, 0.9, 8.92], [-15.48, 0.0, 10.16], [-15.48, 1.79, 11.42], [-13.93, 0.89, 13.57], [-0.0, 1.79, 15.74], [-15.48, 0.04, 16.98], [-13.91, 0.89, 18.26], [-1.55, 4.47, 6.8], [-15.48, 3.58, 8.92], [-1.55, 2.68, 10.16], [-1.55, 4.47, 11.42], [0.0, 3.58, 13.57], [-1.55, 4.49, 15.75], [-1.57, 2.68, 16.97], [-15.48, 3.59, 18.15], [-7.89, 4.85, 31.6], [-9.13, 2.17, 30.34], [-6.65, 2.17, 30.34], [-10.47, 4.85, 30.41], [-7.89, 4.85, 29.24], [-10.47, 0.84, 27.91], [-10.47, 3.49, 27.91], [-7.89, 2.16, 27.82], [-7.89, 4.85, 26.65], [-9.2, 2.17, 25.36], [-6.59, 2.16, 25.37], [-10.47, 4.85, 25.37], [-7.89, 4.87, 24.0], [-10.49, 0.78, 22.84], [-10.45, 3.47, 22.88], [-7.89, 2.26, 22.97], [-7.9, 4.62, 21.13], [-9.2, 1.88, 20.56], [-6.57, 2.07, 20.52], [-10.56, 4.63, 20.41], [-2.73, 4.85, 31.6], [-3.97, 2.17, 30.34], [-1.49, 2.17, 30.34], [-5.31, 4.85, 30.41], [-2.73, 4.85, 29.24], [-5.31, 0.84, 27.91], [-5.31, 3.49, 27.91], [-2.73, 2.16, 27.82], [-2.73, 4.85, 26.65], [-4.03, 2.17, 25.36], [-1.42, 2.16, 25.37], [-5.31, 4.85, 25.37], [-2.73, 4.82, 24.01], [-5.3, 0.81, 22.84], [-5.32, 3.5, 22.86], [-2.74, 2.07, 22.99], [-2.7, 5.07, 21.21], [-4.0, 2.19, 20.54], [-1.43, 2.52, 20.62], [-5.25, 4.79, 20.42], [-13.06, 4.85, 31.6], [-14.29, 2.17, 30.34], [-11.81, 2.17, 30.34], [-0.15, 4.85, 30.41], [-13.05, 4.85, 29.24], [-0.15, 0.84, 27.91], [-0.15, 3.49, 27.91], [-13.05, 2.16, 27.82], [-13.05, 4.85, 26.65], [-14.36, 2.17, 25.36], [-11.75, 2.16, 25.37], [-0.15, 4.85, 25.37], [-13.05, 4.84, 24.02], [-0.16, 0.88, 22.91], [-0.13, 3.56, 22.85], [-13.05, 2.14, 22.97], [-13.07, 4.93, 21.26], [-14.38, 2.39, 20.57], [-11.77, 2.07, 20.54], [-0.12, 5.17, 20.42]], "relaxed_positions_A": [[-12.38, 1.79, 6.8], [-10.84, 0.9, 8.92], [-12.38, 0.0, 10.16], [-12.39, 1.79, 11.42], [-10.84, 0.89, 13.57], [-12.39, 1.79, 15.73], [-12.37, -0.01, 16.97], [-10.81, 0.87, 18.15], [-13.93, 4.47, 6.8], [-12.38, 3.58, 8.92], [-13.93, 2.68, 10.16], [-13.93, 4.47, 11.42], [-12.39, 3.58, 13.57], [-13.92, 4.48, 15.73], [-13.92, 2.67, 16.97], [-12.38, 3.57, 18.24], [-9.29, 1.79, 6.8], [-7.74, 0.9, 8.92], [-9.29, 0.0, 10.16], [-9.29, 1.79, 11.42], [-7.74, 0.89, 13.57], [-9.28, 1.78, 15.72], [-9.28, 5.33, 16.97], [-7.73, 0.85, 18.18], [-10.84, 4.47, 6.8], [-9.29, 3.58, 8.92], [-10.84, 2.68, 10.16], [-10.84, 4.47, 11.42], [-9.29, 3.58, 13.57], [-10.83, 4.45, 15.71], [-10.82, 2.68, 16.97], [-9.25, 3.53, 18.26], [-6.19, 1.79, 6.8], [-4.64, 0.9, 8.92], [-6.19, 0.0, 10.16], [-6.19, 1.79, 11.42], [-4.64, 0.89, 13.57], [-6.19, 1.79, 15.7], [-6.2, -0.01, 16.93], [-4.66, 0.88, 18.16], [-7.74, 4.47, 6.8], [-6.19, 3.58, 8.92], [-7.74, 2.68, 10.16], [-7.74, 4.47, 11.42], [-6.19, 3.58, 13.57], [-7.75, 4.45, 15.7], [-7.73, 2.66, 16.96], [-6.19, 3.56, 18.17], [-3.09, 1.79, 6.8], [-1.55, 0.9, 8.92], [-3.09, 0.0, 10.16], [-3.1, 1.79, 11.42], [-1.55, 0.89, 13.57], [-3.07, 1.79, 15.73], [-3.08, 0.01, 16.98], [-1.55, 0.93, 18.3], [-4.64, 4.47, 6.8], [-3.1, 3.58, 8.92], [-4.64, 2.68, 10.16], [-4.64, 4.47, 11.42], [-3.1, 3.58, 13.57], [-4.64, 4.48, 15.72], [-4.64, 2.68, 16.93], [-3.1, 3.58, 18.18], [-15.48, 1.79, 6.8], [-13.93, 0.9, 8.92], [-15.48, 0.0, 10.16], [-15.48, 1.79, 11.42], [-13.93, 0.89, 13.57], [0.0, 1.79, 15.74], [-15.48, 0.02, 16.98], [-13.91, 0.87, 18.24], [-1.55, 4.47, 6.8], [-15.48, 3.58, 8.92], [-1.55, 2.68, 10.16], [-1.55, 4.47, 11.42], [0.0, 3.58, 13.57], [-1.54, 4.49, 15.75], [-1.55, 2.69, 16.97], [-15.46, 3.58, 18.17], [-7.98, 4.89, 31.64], [-9.22, 2.22, 30.37], [-6.73, 2.22, 30.37], [-10.55, 4.89, 30.44], [-7.97, 4.89, 29.27], [-10.55, 0.89, 27.95], [-10.56, 3.53, 27.95], [-7.97, 2.21, 27.85], [-7.97, 4.89, 26.68], [-9.28, 2.21, 25.4], [-6.67, 2.2, 25.4], [-10.55, 4.89, 25.4], [-7.98, 4.95, 23.99], [-10.61, 0.8, 22.83], [-10.56, 3.48, 22.94], [-7.97, 2.34, 22.99], [-7.98, 4.6, 21.06], [-9.23, 1.72, 20.59], [-6.64, 2.11, 20.52], [-10.62, 4.57, 20.41], [-2.81, 4.89, 31.64], [-4.05, 2.22, 30.37], [-1.57, 2.22, 30.37], [-5.39, 4.89, 30.44], [-2.81, 4.89, 29.27], [-5.39, 0.89, 27.95], [-5.39, 3.53, 27.95], [-2.81, 2.21, 27.85], [-2.81, 4.89, 26.68], [-4.12, 2.21, 25.4], [-1.51, 2.2, 25.4], [-5.39, 4.89, 25.4], [-2.81, 4.83, 23.99], [-5.4, 0.86, 22.87], [-5.4, 3.55, 22.88], [-2.82, 2.07, 23.02], [-2.79, 5.17, 21.13], [-4.05, 2.25, 20.53], [-1.57, 2.75, 20.67], [-5.37, 4.86, 20.44], [-13.14, 4.89, 31.64], [-14.38, 2.22, 30.37], [-11.89, 2.22, 30.37], [-0.23, 4.89, 30.44], [-13.13, 4.89, 29.27], [-0.23, 0.89, 27.95], [-0.23, 3.53, 27.95], [-13.14, 2.21, 27.85], [-13.13, 4.89, 26.68], [-14.44, 2.21, 25.4], [-11.83, 2.2, 25.4], [-0.23, 4.89, 25.4], [-13.13, 4.91, 24.02], [-0.22, 0.93, 22.96], [-0.17, 3.62, 22.88], [-13.13, 2.25, 22.97], [-13.15, 4.83, 21.22], [-14.53, 2.32, 20.55], [-11.87, 2.02, 20.52], [-0.18, 5.18, 20.45]], "largest_force_eV_per_A": 0.072}, "run_times": ["structure search with the learned potential PET-MAD and D3 (140 atoms): 222 s on 16 vCPUs (AMD EPYC).", "r²SCAN+rVV10 relaxation of a slab in our DFT code, 7 runs (60 to 140 atoms): 93 to 1,628 s each on 16 vCPUs (AMD EPYC, Intel Xeon).", "r²SCAN+rVV10 single point of a slab in our DFT code, 7 runs (60 to 140 atoms): 36 to 592 s each on 16 vCPUs (AMD EPYC, Intel Xeon)."]}